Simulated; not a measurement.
{"formula": "Ge2AsS2", "space_group": "C2/m", "property": "relaxed structure and formation energy", "method": {"name": "r²SCAN+rVV10", "program": "dft", "known_error": "On layered crystals in our tests, it missed measured formation enthalpies by 0.08 eV per atom and volumes by 1.9% on average. Its competing phases and elements may have used one too. Put on one zero, their energies agreed within 0.13 meV per atom in nine of ten, but about one magnetic run in fifty ended in another state."}, "notes": ["DFT took every step of the relaxation. No distortion of lower symmetry was looked for, except any that an order of spins or orbitals brings, so the crystal may be unstable against one.", "The hull is built from a list of measured and predicted phases of these elements, in the same method. Most of those were relaxed by a learned potential and then loosely by DFT, which in a few left the potential's cell as it was.", "The states at the Fermi level are averaged over about 0.1 eV.", "A label such as Ge1 counts that element's sites, in the structure's order.", "Our list of phases has no other structure of this formula, so none was compared."], "caution": "Some of these results are doubtful; see the notes after them.", "values": {"formation_energy_eV_per_atom": -0.075, "energy_above_hull_meV_per_atom": 197, "cohesive_energy_eV_per_atom": 3.54, "band_gap_eV": 0.0, "states_at_fermi_level_per_eV_per_atom": 0.18, "unenhanced_sommerfeld_coefficient_mJ_per_K2_per_mol_of_atoms": 0.43, "density_g_per_cm3": 3.99, "volume_Å3_per_atom": 23.65, "magnetic_order": "none", "dimensions_of_bonding": 2, "is_polar": false, "nearest_neighbours_Å": {"Ge–S": 2.31, "As–As": 2.42}, "neighbours": {"Ge1": "3 S (2 at 2.31 and 1 at 2.74 Å) and 1 As at 2.53 Å [GeS₃As, with angles of 98, 100, 102 and 126°]", "Ge2": "3 S (2 at 2.34 and 1 at 2.69 Å, the nearest two 96° apart) and 1 As at 3.02 Å [GeS₃As, with angles of 88, 91, 96 and 179°]", "As": "2 As at 2.42 Å and 2 Ge at 2.53 and 3.02 Å", "S1": "3 Ge (2 at 2.34 and 1 at 2.74 Å, the nearest two 96° apart)", "S2": "3 Ge (2 at 2.31 and 1 at 2.69 Å, the nearest two 98° apart)"}, "shortest_distances_of_other_pairs_Å": {"Ge–Ge": 3.48}, "lowest_mixture_of_other_formulas": [{"formula": "GeAsS", "space_group": "Pnna", "share_of_atoms": 0.6, "formation_energy_eV_per_atom": -0.254, "structure_is_by_analogy": true}, {"formula": "GeS2", "space_group": "I-42d", "share_of_atoms": 0.3, "formation_energy_eV_per_atom": -0.399, "structure_is_from": "the Materials Project"}, {"formula": "Ge", "share_of_atoms": 0.1}], "energy_above_that_mixture_meV_per_atom": 197, "lower_form_from_a_second_start": {"space_group": "C2/m", "cell": {"a": 16.356, "b": 3.467, "c": 7.956, "beta": 82.23}, "sites": [["Ge", "4i", 0.0807, 0, 0.4296], ["Ge", "4i", 0.325, 0, 0.03], ["As", "4i", 0.2386, 0, 0.4024], ["S", "4i", 0.106, 0, 0.8644], ["S", "4i", 0.4301, 0, 0.7618]]}}, "structure": {"cell": {"a": 19.172, "b": 3.482, "c": 7.141, "beta": 97.17}, "sites": [["Ge", "4i", 0.1053, 0, 0.3783], ["Ge", "4i", 0.3371, 0, 0.0869], ["As", "4i", 0.2378, 0, 0.3831], ["S", "4i", 0.0969, 0, 0.759], ["S", "4i", 0.4273, 0, 0.8272]], "relaxed_in": "r²SCAN+rVV10", "before_relaxation": {"source": "a calculated one from the Alexandria database", "space_group": "C2/m", "cell": {"a": 21.113, "b": 3.529, "c": 7.212, "beta": 98.1}, "sites": [["Ge", "4i", 0.1162, 0, 0.3692], ["Ge", "4i", 0.3375, 0, 0.1005], ["As", "4i", 0.2394, 0, 0.3815], ["S", "4i", 0.1022, 0, 0.7394], ["S", "4i", 0.4166, 0, 0.8382]]}}, "notes_on_the_results": {"notes": ["In a separate calculation of its elastic constants at 0 K, a strain lowered the structure's energy, so it came out mechanically unstable. These values are for it undistorted.", "The strongest bonds, judged by their lengths, form layers, and the shortest contact between those is S–S at 3.49 Å.", "Started from a learned potential's guess instead, DFT relaxes the crystal into another form, with space group C2/m and 22.35 Å³ per atom, which is 44 meV per atom lower, and which the energy above the hull doesn't count.", "Neighbours in that form: Ge1 has 2 S at 2.33 Å (96° apart), 1 As at 2.56 Å and 1 Ge at 2.72 Å [GeS₂As, with angles of 96°]. Ge2 has 3 S (2 at 2.29 and 1 at 2.55 Å), 2 Ge at 3.09 Å and 1 As at 3.11 Å [GeS₃As, all to one side, with angles of 80, 90, 98 and 165°]. As has 2 As at 2.39 Å and 2 Ge at 2.56 and 3.11 Å. S1 has 2 Ge at 2.29 Å (98° apart). S2 has 3 Ge (2 at 2.33 and 1 at 2.55 Å).", "In that form the strongest bonds, judged by their lengths, form layers, and the shortest contact between those is Ge–Ge at 3.09 Å.", "The other values and the later notes are of the crystal, and not of that form.", "The formation energy is relative to diamond Ge, grey As and orthorhombic S₈.", "No moments survive from a start with parallel spins.", "Its electrons could fill whole bands, but these overlap the next by at least 1.72 eV."]}, "run_times": {"relaxation_and_ground_state": ["The learned potential PET-MAD, first guess at the structure, which DFT may not use (10 atoms): 23 s on 4 vCPUs (Intel Xeon).", "r²SCAN+rVV10 single point, 13 runs: from 7 s (10 atoms, 144 k-points, light settings) to 65 s (20 atoms, 75 k-points, spin-polarised, light settings) on 4 vCPUs, summing to 4.2 min.", "r²SCAN+rVV10 single point (20 atoms, 80 k-points, spin-polarised, light settings): 19 s on 16 vCPUs (Intel Xeon).", "r²SCAN+rVV10 relaxation, 6 runs (10 atoms): from 10 s (80 k-points, 2 steps) to 99 s (400 k-points, 5 steps) on 4 vCPUs, summing to 5.5 min.", "r²SCAN+rVV10 single point with band energies (10 atoms, 225 k-points, bands at 264 k-points): 3 s on one H100 GPU.", "Together these used 46 vCPU-minutes and 3 s of an H100."]}}